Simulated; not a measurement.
{"formula": "CaFeNiGe2", "space_group": "I-4m2", "property": "magnetic moments under pressure", "method": {"name": "r²SCAN, from cells of slightly less and more volume with the shape and atoms relaxed, at 0 K", "program": "dft", "known_error": "In our tests of r²SCAN on three strongly magnetic metals, the net moment's fall with pressure was within 12% of the measured one in two of them, but three times too small in YFe₂, and in 29 crystals whose d ln m/d ln V was 1 or more, another meta-GGA found no magnetic order in half, and typically differed by a factor of two in the rest."}, "notes": ["The remaining notes are on the crystal's structure and ground state.", "r²SCAN puts the magnetic metals Cr, Fe and Co too low in energy beside many of their compounds, so one that has been made can seem unstable, most of all where that element is among its competing phases.", "r²SCAN can give a metal moments that are too large, or that the real one lacks, and can choose the wrong order."], "structure": {"cell": {"a": 4.038, "c": 10.342}, "sites": [["Ca", "2a", 0, 0, 0], ["Fe", "2c", 0, 0.5, 0.25], ["Ni", "2d", 0, 0.5, 0.75], ["Ge", "4e", 0, 0, 0.373]], "relaxed_in": "r²SCAN", "starting_structure": "a calculated one from the Alexandria database"}, "values": {"log_moment_slope_with_log_volume": 0.75, "hydrostatic_bulk_modulus_GPa": 90.4}, "ground_state": {"method": "r²SCAN", "program": "dft", "energy_above_hull_meV_per_atom": 46, "magnetic_order": "antiferromagnetic"}, "notes_on_the_results": {"notes": ["With 2% less and more volume (steps of 0.02 in ln V), and the shape and atoms relaxed, in the same magnetic order, the pressure changes by +1.89 and −1.73 GPa, which is a bulk modulus of 90.4 GPa. Each 1% of volume changes a by 0.35% and c by 0.31%.", "The integral of the spin density's size, which is 0.65 μB per atom, changes by −1.54% when squeezed and by +1.46% when stretched, so d ln m/d ln V is 0.75."]}, "run_times": {"this_property": ["r²SCAN relaxation in a fixed cell, 5 runs (10 atoms, 576 k-points, spin-polarised): from 18 s (1 step) to 31 s (3 steps) on 16 vCPUs (AMD EPYC), summing to 1.9 min."]}}